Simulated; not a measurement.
{"molecule": "SiF(OMe)3", "what": "How fluorotrimethoxysilane ionises, takes up an electron and breaks into ions, in the gas", "formula": "C3H9FO3Si", "ligands": {"OMe": "methoxo"}, "about": "Each species is calculated as one molecule in vacuum, in its lowest form found. Molecules are chosen to fill series, and some have never been made.", "series": ["The ions of Si(OMe)3X, in the gas", "The ions of SiFX3, in the gas", "The ions of SiF₄₋ₙ(OMe)ₙ, in the gas", "The ions of SiF(OMe)ₙ, in the gas", "Ions by the loss of X from Si(OMe)3X, in the gas", "Ions by the loss of F from SiFX3, in the gas", "Ions by the loss of F from SiF₄₋ₙ(OMe)ₙ, in the gas", "Ions by the loss of F from SiF(OMe)ₙ, in the gas", "Ions by the loss of OMe from Si(OMe)3X, in the gas", "Ions by the loss of X from SiFX3, in the gas", "Ions by the loss of OMe from SiF₄₋ₙ(OMe)ₙ, in the gas", "Ions by the loss of OMe from SiF(OMe)ₙ, in the gas"], "method": {"program": "PySCF 2.15.1, with density fitting. Our own code converges most of its orbitals, by direct minimisation, moves the atoms, and does some of its sums in a faster order.", "structures": "Relaxed in ωB97X-D3(BJ) and def2-TZVP (def2-SVP on C and H past 12 atoms), with core potentials beyond Kr, and with diffuse s and p functions for an anion. Differences of its forces gave the harmonic vibrations. Hirshfeld's charges and spins rest on spherical, spin-restricted Hartree–Fock atoms in their ground configurations, with fractional fillings.", "search": "A neutral's shapes, conformers and spins were searched with the learned potential OrbMol-v2, and then with DFT. Each ion was relaxed in its likely spins, first in def2-SVP, from the neutral's structure, from forms that the potential proposed and, with up to 8 atoms, from stretched and bent ones. It's the lowest form that any start reached, even if its bonds changed. Other isomers weren't searched for, and may lie lower.", "energies": "Differences of single points on those structures, with all electrons and scalar relativity (X2C), in x2c-TZVPPall with diffuse s, p and d functions (on H, x2c-TZVPall with a diffuse s). Each electronic state is the lowest found in ωB97X-D3(BJ), and the other methods start from it. Open shells are unrestricted, and so is a singlet where that was found to lower it. The main method is ωB97M-V, whose VV10 term is added after convergence, and B2GP-PLYP is a double hybrid. Each species has the spin that is lowest in ωB97M-V, unless all three other functionals put another lower. PBE0, and r²SCAN more so, tend to spread a hole or an extra electron too widely, which makes such ions too stable. An anion counts only if it holds its electron, in ωB97M-V and at its own structure, since the energy of one that doesn't depends on the basis.", "CCSD(T)": "On BHandHLYP's determinant of the same state, in x2c-QZVPPall with diffuse s to f functions (on H, x2c-TZVPPall with diffuse s and p). The empty orbitals are cut to the natural ones with fillings over about 10⁻⁴, and MP2 adds the rest. The valence is correlated, with the outer core of groups 1 to 12 and the filled d shell of groups 13 and 14. It isn't extrapolated to a complete basis.", "shared_terms": "Every method's value includes the same spin–orbit shift, from two-component X2C with Boettger's screening, in a split-valence basis, with 30% exact and 70% non-collinear Slater exchange, whose spin part is scaled where a transition metal's spin would otherwise change. In tests that scaling itself lowered a state by up to 0.14 eV (2% of an ionisation energy), and which states had it isn't recorded. The shift can also miss much of a degenerate level's lowering, which matters most in small radicals of heavy metals. Adiabatic values and thresholds are for 0 K, with the same unscaled zero-point energies. Vertical ones have none. An affinity is positive where the anion lies below the neutral.", "neutrals_whose_search_was_refined_in_PBE0-D3(BJ)_in_dft": ["SiF(OMe)3", "Si(OMe)3", "SiF(OMe)2", "OCH3"]}, "checks_against_measurements": ["On 58 measured vertical ionisation energies of main-group molecules (all closed-shell, and mostly halides, hydrides and organics), ωB97M-V is off by a mean of 0.14 eV (1.3%), which passes the limit of 3% that was set beforehand, as do its trends. It had no case like this one, so this counts as unchecked.", "On 34 measured adiabatic ionisation energies of main-group molecules (mostly small hydrides, halides and alkyls, and none of Ga, In, Sn or Zn), ωB97M-V is off by a mean of 0.16 eV (1.6%), which passes the limit of 3% that was set beforehand, as do its trends. It had no case like this one, so this counts as unchecked.", "On 16 measured thresholds of dissociative ionisation (of halomethanes, three hydrides and three carbonyls), ωB97M-V is off by a mean of 0.25 eV (2.1%), which passes the limit of 3% that was set beforehand, as do its trends. It had no case like this one, so this counts as unchecked.", "Vertical affinities and the other thresholds have no check of their own."], "check_of_the_search": "120 of these molecules, of up to 25 atoms, were drawn at random and calculated again from other starts, with twice the search. Of 63 main-group ones, 59 kept their ionisation energies and adiabatic affinity within 0.05 eV (about 0.5% of an ionisation energy), and in 1 a value changed by over 0.2 eV or only one search found the ion. Of 57 with a transition metal, 54 kept their ionisation energies and adiabatic affinity within 0.05 eV (about 0.5% of an ionisation energy), and in none a value changed by over 0.2 eV or only one search found the ion.", "check_in_a_second_code": "Psi4 1.11 repeated ωB97M-V's single points for 56 small molecules drawn at random, from its own first guess and with no search for the electronic state. Of 99 adiabatic ionisation energies and affinities, 88 agree within 0.02 eV (about 0.2% of an ionisation energy, or 1% of an affinity), and 9 differ by over 0.1 eV. In 8 of those Psi4's total energies are the higher, as they would be if it stopped in a higher state. The median difference is 0.3 meV. ", "ionisation": {"vertical_ionisation_energy": {"eV": {"ωB97M-V": 10.93, "PBE0-D3(BJ)": 10.4, "r²SCAN-D4": 9.92, "B2GP-PLYP-D3(BJ)": 11.18, "CCSD(T)": 11.23}, "agreement": "They agree on its sign, and span 1.31 eV (12% of ωB97M-V's).", "of_which_eV": {"spin–orbit": 0.0}}, "adiabatic_ionisation_energy": {"eV": {"ωB97M-V": 10.01, "PBE0-D3(BJ)": 9.74, "r²SCAN-D4": 9.46, "B2GP-PLYP-D3(BJ)": 10.11, "CCSD(T)": 10.2}, "agreement": "They agree on its sign, and span 0.74 eV (7% of ωB97M-V's).", "of_which_eV": {"zero-point": -0.09, "spin–orbit": 0.0}}, "the_ion's_relaxation_from_the_neutral's_structure_in_ωB97M-V_eV": -0.83, "the_orbital_that_is_emptied_in_ωB97M-V": {"percent_on": {"O 2p": 72, "H 1s": 15, "C 2p": 9}, "rms_radius_Å": 2.1, "without_that_electron_it_is_a": "doublet"}}, "attachment": {"notes": ["At the neutral's structure, SiF(OMe)3⁻ isn't bound in these calculations, so no vertical affinity is given.", "No form of SiF(OMe)3⁻ was found that holds its electron and lies less than 1 eV above SiF(OMe)3, in ωB97X-D3(BJ) and without zero-point energy."]}, "breaking": {"a_threshold_is": "The least energy that an electron has to bring, for two parts at rest in their lowest forms. An ion can appear later than that, since no barrier or rate of breaking is calculated, and attachment happens only at the molecule's resonances, which aren't calculated either. A negative threshold means that the step gives out energy. To break a bond into neutrals or an ion pair, an electron usually has to excite the molecule first, which can take several eV more than the energy given. Only the breaks that are listed were calculated, and another, such as one within a ligand or the loss of H2 or HX, may need less.", "breaks": [{"parts": [{"species": "Si(OMe)3", "name": "trimethoxosilicon", "spins": {"Si(OMe)3": "doublet", "Si(OMe)3⁺": "singlet", "Si(OMe)3⁻": "singlet"}, "in_ωB97M-V_eV": {"adiabatic ionisation energy": 5.95, "adiabatic electron affinity": 1.53}}, {"species": "F", "name": "fluorine atom", "spins": {"F": "doublet", "F⁺": "triplet", "F⁻": "singlet"}, "in_ωB97M-V_eV": {"adiabatic ionisation energy": 17.43, "adiabatic electron affinity": 3.34}}], "thresholds": [{"bond dissociation energy at 0 K": "SiF(OMe)3 → Si(OMe)3 + F", "eV": {"ωB97M-V": 7.1, "PBE0-D3(BJ)": 6.79, "r²SCAN-D4": 6.87, "B2GP-PLYP-D3(BJ)": 7.01, "CCSD(T)": 7.12}, "agreement": "They agree on its sign, and span 0.33 eV (5% of ωB97M-V's).", "of_which_eV": {"zero-point": -0.12, "spin–orbit": 0.0}}, {"dissociative ionisation": "e⁻ + SiF(OMe)3 → Si(OMe)3⁺ + F + 2 e⁻", "eV": {"ωB97M-V": 13.06, "PBE0-D3(BJ)": 12.96, "r²SCAN-D4": 13.09, "B2GP-PLYP-D3(BJ)": 12.98, "CCSD(T)": 13.14}, "agreement": "They agree on its sign, and span 0.18 eV (1% of ωB97M-V's).", "of_which_eV": {"zero-point": -0.06, "spin–orbit": 0.0}, "dissociation_energy_of_SiF(OMe)3⁺_into_these_in_ωB97M-V_eV": 3.05}, {"dissociative ionisation": "e⁻ + SiF(OMe)3 → Si(OMe)3 + F⁺ + 2 e⁻", "eV": {"ωB97M-V": 24.53, "PBE0-D3(BJ)": 24.22, "r²SCAN-D4": 24.4, "B2GP-PLYP-D3(BJ)": 24.38, "CCSD(T)": 24.44}, "agreement": "They agree on its sign, and span 0.31 eV (1% of ωB97M-V's).", "of_which_eV": {"zero-point": -0.12, "spin–orbit": 0.0}, "dissociation_energy_of_SiF(OMe)3⁺_into_these_in_ωB97M-V_eV": 14.52}, {"dissociative attachment": "e⁻ + SiF(OMe)3 → Si(OMe)3⁻ + F", "eV": {"ωB97M-V": 5.57, "PBE0-D3(BJ)": 5.49, "r²SCAN-D4": 5.65, "B2GP-PLYP-D3(BJ)": 5.71, "CCSD(T)": 5.68}, "agreement": "They agree on its sign, and span 0.22 eV (4% of ωB97M-V's).", "of_which_eV": {"zero-point": -0.19, "spin–orbit": 0.0}}, {"dissociative attachment": "e⁻ + SiF(OMe)3 → Si(OMe)3 + F⁻", "eV": {"ωB97M-V": 3.77, "PBE0-D3(BJ)": 3.57, "r²SCAN-D4": 3.59, "B2GP-PLYP-D3(BJ)": 3.65, "CCSD(T)": 3.77}, "agreement": "They agree on its sign, and span 0.20 eV (5% of ωB97M-V's).", "of_which_eV": {"zero-point": -0.12, "spin–orbit": 0.0}}, {"ion pair": "e⁻ + SiF(OMe)3 → Si(OMe)3⁺ + F⁻ + e⁻", "eV": {"ωB97M-V": 9.72, "PBE0-D3(BJ)": 9.74, "r²SCAN-D4": 9.8, "B2GP-PLYP-D3(BJ)": 9.63, "CCSD(T)": 9.8}, "agreement": "They agree on its sign, and span 0.17 eV (2% of ωB97M-V's).", "of_which_eV": {"zero-point": -0.06, "spin–orbit": 0.0}}]}, {"parts": [{"species": "SiF(OMe)2", "name": "fluorodimethoxosilicon", "spins": {"SiF(OMe)2": "doublet", "SiF(OMe)2⁺": "singlet", "SiF(OMe)2⁻": "singlet"}, "in_ωB97M-V_eV": {"adiabatic ionisation energy": 6.76, "adiabatic electron affinity": 1.83}}, {"species": "OCH3", "name": "methoxy radical", "spins": {"OCH3": "doublet", "OCH3⁺": "singlet", "OCH3⁻": "singlet"}, "in_ωB97M-V_eV": {"adiabatic ionisation energy, to OCH3⁺ (rearranged)": 7.17, "adiabatic electron affinity": 1.46}, "notes": ["OCH3⁺ has 1 stretched or broken C–H bond (1.89 Å) and 1 new O–H contact at a bonding distance (0.98 Å).", "In the search's def2-SVP, the lowest form with the neutral's bonds is a triplet 3.5 eV higher, which may not be a minimum."]}], "thresholds": [{"bond dissociation energy at 0 K": "SiF(OMe)3 → SiF(OMe)2 + OCH3", "eV": {"ωB97M-V": 5.35, "PBE0-D3(BJ)": 5.02, "r²SCAN-D4": 4.98, "B2GP-PLYP-D3(BJ)": 5.31, "CCSD(T)": 5.43}, "agreement": "They agree on its sign, and span 0.45 eV (8% of ωB97M-V's).", "of_which_eV": {"zero-point": -0.2, "spin–orbit": 0.0}}, {"dissociative ionisation": "e⁻ + SiF(OMe)3 → SiF(OMe)2⁺ + OCH3 + 2 e⁻", "eV": {"ωB97M-V": 12.12, "PBE0-D3(BJ)": 12.01, "r²SCAN-D4": 11.99, "B2GP-PLYP-D3(BJ)": 12.12, "CCSD(T)": 12.27}, "agreement": "They agree on its sign, and span 0.28 eV (2% of ωB97M-V's).", "of_which_eV": {"zero-point": -0.16, "spin–orbit": 0.0}, "dissociation_energy_of_SiF(OMe)3⁺_into_these_in_ωB97M-V_eV": 2.1}, {"dissociative ionisation": "e⁻ + SiF(OMe)3 → SiF(OMe)2 + OCH3⁺ (rearranged) + 2 e⁻", "eV": {"ωB97M-V": 12.53, "PBE0-D3(BJ)": 12.39, "r²SCAN-D4": 12.42, "B2GP-PLYP-D3(BJ)": 12.49, "CCSD(T)": 12.58}, "agreement": "They agree on its sign, and span 0.19 eV (2% of ωB97M-V's).", "of_which_eV": {"zero-point": -0.09, "spin–orbit": 0.0}, "dissociation_energy_of_SiF(OMe)3⁺_into_these_in_ωB97M-V_eV": 2.51}, {"dissociative attachment": "e⁻ + SiF(OMe)3 → SiF(OMe)2⁻ + OCH3", "eV": {"ωB97M-V": 3.52, "PBE0-D3(BJ)": 3.45, "r²SCAN-D4": 3.49, "B2GP-PLYP-D3(BJ)": 3.73, "CCSD(T)": 3.73}, "agreement": "They agree on its sign, and span 0.28 eV (8% of ωB97M-V's).", "of_which_eV": {"zero-point": -0.26, "spin–orbit": 0.0}}, {"dissociative attachment": "e⁻ + SiF(OMe)3 → SiF(OMe)2 + OCH3⁻", "eV": {"ωB97M-V": 3.89, "PBE0-D3(BJ)": 3.65, "r²SCAN-D4": 3.59, "B2GP-PLYP-D3(BJ)": 3.81, "CCSD(T)": 3.89}, "agreement": "They agree on its sign, and span 0.30 eV (8% of ωB97M-V's).", "of_which_eV": {"zero-point": -0.23, "spin–orbit": 0.0}}, {"ion pair": "e⁻ + SiF(OMe)3 → SiF(OMe)2⁺ + OCH3⁻ + e⁻", "eV": {"ωB97M-V": 10.65, "PBE0-D3(BJ)": 10.64, "r²SCAN-D4": 10.61, "B2GP-PLYP-D3(BJ)": 10.62, "CCSD(T)": 10.73}, "agreement": "They agree on its sign, and span 0.12 eV (1% of ωB97M-V's).", "of_which_eV": {"zero-point": -0.19, "spin–orbit": 0.0}}]}], "notes": ["In ωB97M-V the lowest dissociative ionisation here is e⁻ + SiF(OMe)3 → SiF(OMe)2⁺ + OCH3 + 2 e⁻, at 12.12 eV. It's the lowest in the other methods too.", "In ωB97M-V the lowest dissociative attachment here is e⁻ + SiF(OMe)3 → SiF(OMe)2⁻ + OCH3, at 3.52 eV. Another is lower in B2GP-PLYP-D3(BJ)."]}, "structures": [{"species": "SiF(OMe)3", "spin": "singlet", "in_ωB97X-D3(BJ)": {"parts": [{"part": "Si", "count": 1, "Hirshfeld_charge_e": 0.57}, {"part": "F", "count": 1, "distances_Å": {"Si–F": 1.604}, "Hirshfeld_charge_e": -0.21}, {"part": "OMe", "count": 3, "distances_Å": {"Si–O": 1.617}, "Hirshfeld_charge_e": -0.12}], "angles_degrees": {"F–Si–O": [108, 109], "O–Si–O": [110]}, "zero_point_energy_eV": 3.61, "atoms_Å": "Si 0.000 0.000 0.000; F -0.351 -1.408 -0.684; C 0.276 -1.047 2.447; O -0.330 -0.097 1.580; H 1.366 -0.892 2.498; H -0.150 -0.915 3.452; H 0.075 -2.078 2.109; C -2.326 1.126 -0.685; O -0.905 1.147 -0.693; H -2.685 1.997 -1.252; H -2.713 1.186 0.345; H -2.713 0.209 -1.160; C 2.167 0.387 -1.519; O 1.572 0.303 -0.230; H 1.740 1.225 -2.094; H 3.245 0.558 -1.387; H 2.022 -0.548 -2.085"}}, {"species": "SiF(OMe)3⁺", "spin": "doublet", "⟨S²⟩_in_ωB97M-V": 0.76, "starts_relaxed": {"by the learned potential": 32, "by DFT": 3}, "in_ωB97X-D3(BJ)": {"parts": [{"part": "Si", "count": 1, "Hirshfeld_charge_e": 0.67, "Hirshfeld_spin": 0.01}, {"part": "F", "count": 1, "distances_Å": {"Si–F": 1.564}, "Hirshfeld_charge_e": -0.15, "Hirshfeld_spin": 0.0}, {"part": "OMe", "count": 1, "distances_Å": {"Si–O": 1.575}, "Hirshfeld_charge_e": 0.01, "Hirshfeld_spin": 0.02}, {"part": "OMe", "count": 1, "distances_Å": {"Si–O": 1.751}, "Hirshfeld_charge_e": 0.43, "Hirshfeld_spin": 0.84}, {"part": "OMe", "count": 1, "distances_Å": {"Si–O": 1.59}, "Hirshfeld_charge_e": 0.04, "Hirshfeld_spin": 0.13}], "angles_degrees": {"F–Si–O": [104, 114, 116], "O–Si–O": [97, 103, 118]}, "zero_point_energy_eV": 3.521, "atoms_Å": "Si 0.000 0.000 0.000; F 0.178 -1.429 -0.611; C -0.040 -0.709 2.678; O -0.420 0.062 1.517; H 0.861 -0.264 3.121; H -0.871 -0.654 3.392; H 0.144 -1.755 2.398; C -2.189 1.682 -0.377; O -1.400 0.639 -0.835; H -2.226 2.452 -1.177; H -1.895 2.060 0.611; H -3.230 1.275 -0.373; C 2.000 1.033 -1.606; O 1.052 1.073 -0.519; H 1.731 1.818 -2.325; H 2.992 1.248 -1.184; H 1.999 0.047 -2.092"}}], "run_times": ["ωB97X-D3(BJ) relaxations of a neutral species, with its vibrations, and its single points in four functionals and with spin–orbit coupling, and its ions at that structure, its Hartree–Fock orbitals and its dipole in small fields, in PySCF, 2 runs (16 to 17 atoms): 677 to 914 s each on 8 vCPUs (AMD EPYC, Intel Xeon).", "CCSD(T) in a quadruple-zeta basis, in PySCF, 3 runs (17 atoms): 501 to 6,146 s each on 32 vCPUs (AMD EPYC, Intel Xeon).", "search over the ions' shapes, conformers and spins, with the learned potential OrbMol-v2, 4 runs (5 to 17 atoms): 34 to 92 s each on 4 vCPUs (AMD EPYC).", "ωB97X-D3(BJ) relaxations of a cation, with its vibrations, and its single points in four functionals and with spin–orbit coupling, in PySCF, 2 runs (16 to 17 atoms): 380 to 1,249 s each on 8 vCPUs (AMD EPYC).", "ωB97X-D3(BJ) relaxations of an anion, in PySCF (17 atoms): 533 s on 8 vCPUs (AMD EPYC).", "CCSD(T) in a quadruple-zeta basis, in PySCF, 12 runs (12 to 16 atoms): 176 to 4,320 s each on 16 vCPUs (AMD EPYC, Intel Xeon).", "ωB97X-D3(BJ) relaxations of an anion, with its vibrations, and its single points in four functionals and with spin–orbit coupling, in PySCF (16 atoms): 639 s on 8 vCPUs (AMD EPYC).", "ωB97X-D3(BJ) relaxations of a neutral species, with its vibrations, and its single points in four functionals and with spin–orbit coupling, and its ions at that structure, its Hartree–Fock orbitals and its dipole in small fields, in PySCF, 3 runs (1 to 12 atoms): 14 to 1,254 s each on 4 vCPUs (AMD EPYC).", "CCSD(T) in a quadruple-zeta basis, in PySCF, 6 runs (1 to 5 atoms): 7 to 30 s each on 4 vCPUs (AMD EPYC).", "ωB97X-D3(BJ) relaxations of a cation, with its vibrations, and its single points in four functionals and with spin–orbit coupling, in PySCF, 3 runs (1 to 12 atoms): 10 to 875 s each on 4 vCPUs (AMD EPYC).", "ωB97X-D3(BJ) relaxations of an anion, with its vibrations, and its single points in four functionals and with spin–orbit coupling, in PySCF, 3 runs (1 to 12 atoms): 13 to 1,225 s each on 4 vCPUs (AMD EPYC)."]}